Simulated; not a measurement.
{"material": "amorphous SiO₂/largely crystalline HfO₂ with an oxide layer of 50% Ba and 50% In", "family": "dipole layers between amorphous silica and largely crystalline hafnia", "design": {"dopant": "In", "codopant": "Ba", "share": 50}, "added_cations_1e14_per_cm2": {"Ba": 3.63, "In": 3.63}, "method": "Learned potentials made this structure. NEP89 quenched the two films, and PET-MAD relaxed them, and then, with every mass set to 25 u, melted the middle of the stack at 5000 K, held it at 3200 K for 4.5 ps, cooled it to 1400 K in 9 ps and then to 100 K, and relaxed it. r²SCAN at 500 eV (PAW, Γ point, dipole correction) then relaxed it for up to 12 steps, towards 0.12 eV/Å. Atoms tagged 0 stayed where the potentials put them, and those tagged 2 moved as one body. The undoped stacks' and crystalline oxides' values were calculated beforehand in the DFT code, with the same PAW files. A threshold shift is the vacuum step of a blank, which is the same stack with a layer of HfO₂, less this stack's.", "check_against_measurements": "This method missed its check: for six elements, differences between mean shifts were 0.32 V off, where 0.25 was allowed and predicting no change gives 0.44. That supports a large change's direction, and not its size. The other quantities are unchecked. No measured shift was compared for Ba. No measured shift was compared for In.", "limits": "There is no silicon channel, gate metal or fixed charge, and the layer was put at the interface by hand. The potentials have no explicit long-range electrostatics. PET-MAD's energies favour large dipoles more than r²SCAN's do, so it probably exaggerates differences between layers. The slab's free faces can set its gap. The melt's height is fixed by an assumed volume for each oxide, which the added thickness mostly repeats.", "note": "This is one small glass. Its step scatters from glass to glass by 0.6 to 1.2 V, depending on the layer, so only the mean of many is a prediction. A state's shares are as the DFT code divides it among the atoms, and another division would give other shares.", "zero_of_the_shifts": "The blank only adds HfO₂ to HfO₂, which should shift nothing, yet its vacuum step lies 0.26 ± 0.05 V from that of the stack with no layer, for an unknown cause. So the zero of these shifts is unsure by about that much, and those from the blank were mostly more negative than the measured ones.", "threshold_shift_of_all_cells_V": {"mean": -0.942, "standard_error": 0.076, "cells": 127, "mean_from_the_stack_with_no_layer": -0.672}, "r2SCAN": {"vacuum_step_hafnia_less_silica_eV": -0.604, "slab_gap_eV": 3.451, "highest_filled_state_shares": {"Si": 0.0, "O": 0.93, "Hf": 0.02, "In": 0.03, "Ba": 0.03}, "lowest_empty_state_shares": {"Si": 0.02, "O": 0.57, "Hf": 0.08, "In": 0.28, "Ba": 0.05}, "threshold_shift_V": -1.417, "largest_force_left_eV_per_angstrom": 0.575, "dopants": {"Ba": {"effective_coordination_number": 5.07, "oxygen_bond_angstrom": 2.682, "share_of_its_oxygens_on_Si": 0.58, "share_of_its_oxygens_on_Hf": 0.47}, "In": {"effective_coordination_number": 4.87, "oxygen_bond_angstrom": 2.149, "share_of_its_oxygens_on_Si": 0.07, "share_of_its_oxygens_on_Hf": 0.8}}, "Si_O_Si_bridges": 44, "oxygens_on_one_Si": 8, "O_O_bonds": 0}, "structure_from_the_learned_potentials": {"cell_angstrom": [10.5, 10.5, 29.0], "elements": "Si O O Si O O Si O O O O O O O O O O O Si Si O Si O O O O Si Si O O Si O O Si Si O Si O Si Si O O O O Si Si O O O O O O O Si Si O O O Si Si Si O O Si O O O Si O O O Si O Hf Hf O Hf O O O Hf O O Hf O O O O O O Hf Hf Hf O O O O Hf O Hf Hf O O Hf Hf O O Hf O Hf Hf O Hf O Hf O Hf O O O O O Hf O O Hf O O O Hf O O O O O O O O O O O Hf O Hf O In Ba O O Ba O In O In O In O Ba O O Ba O", "tags": "110110010111001001101111011001000100010100000111100100100011011010001010111222122112212221121211222211121221122221121111221122121121211221221112111111111111111111", "positions_angstrom": [[4.361, 9.828, 11.524], [3.67, 6.664, 9.768], [6.627, 9.704, 5.414], [9.432, 0.491, 10.442], [8.636, 6.327, 11.756], [6.718, 4.893, 7.607], [4.509, 2.993, 8.321], [5.876, 2.928, 9.204], [7.6, 8.615, 7.705], [7.082, 0.425, 13.815], [6.16, 6.614, 12.723], [8.282, 10.237, 9.548], [5.556, 5.339, 5.27], [1.045, 4.351, 5.931], [4.016, 9.938, 9.935], [8.348, 3.036, 8.271], [1.243, 9.675, 5.544], [7.412, 4.732, 10.184], [1.864, 4.561, 12.494], [0.204, 8.68, 6.321], [3.716, 8.297, 11.792], [7.344, 10.203, 12.447], [3.738, 0.269, 12.631], [3.2, 4.035, 13.374], [4.457, 6.346, 7.39], [0.217, 10.009, 10.366], [2.779, 7.26, 10.949], [7.862, 9.688, 6.49], [9.864, 2.401, 6.234], [1.512, 3.604, 11.159], [4.021, 10.445, 8.43], [7.293, 3.114, 5.822], [2.915, 6.08, 5.297], [0.436, 3.313, 9.874], [3.371, 5.82, 8.452], [4.822, 3.277, 6.741], [7.117, 3.914, 8.851], [1.466, 7.823, 10.222], [1.555, 5.878, 6.186], [7.314, 7.29, 11.843], [3.652, 4.265, 8.87], [3.831, 10.454, 5.31], [1.917, 5.953, 7.768], [3.85, 1.557, 8.52], [6.113, 4.17, 6.269], [3.196, 3.096, 14.813], [6.957, 7.875, 10.31], [10.0, 4.634, 10.049], [5.984, 10.077, 11.558], [1.891, 1.73, 6.163], [5.171, 9.845, 7.448], [4.587, 2.235, 14.791], [8.015, 0.734, 6.979], [0.844, 2.901, 6.667], [8.777, 4.836, 11.13], [9.223, 9.119, 5.812], [2.683, 10.059, 7.595], [0.941, 3.118, 8.281], [0.274, 8.626, 9.514], [7.978, 8.626, 9.285], [2.395, 0.167, 6.108], [2.397, 6.057, 11.988], [8.639, 0.558, 11.863], [8.362, 2.306, 6.8], [2.077, 1.941, 14.64], [4.749, 7.971, 5.391], [0.517, 7.113, 5.929], [4.431, 6.442, 5.776], [9.368, 7.843, 9.625], [0.293, 8.938, 7.928], [10.085, 1.952, 10.192], [5.069, 9.499, 5.849], [4.47, 1.986, 18.093], [6.132, 2.01, 19.478], [0.919, 9.241, 19.637], [3.597, 9.038, 21.91], [4.714, 7.289, 22.199], [6.079, 0.286, 23.672], [5.133, 10.231, 15.447], [3.595, 5.543, 21.911], [4.712, 0.288, 22.196], [0.042, 7.312, 19.97], [5.095, 8.97, 18.031], [7.378, 9.032, 23.3], [3.597, 2.04, 21.909], [7.854, 8.83, 17.969], [8.847, 5.535, 21.911], [6.123, 2.032, 21.713], [8.522, 0.282, 23.722], [5.029, 7.258, 20.044], [3.673, 0.041, 18.339], [2.129, 9.036, 23.304], [0.96, 5.337, 19.566], [3.273, 3.79, 23.723], [0.111, 5.694, 17.839], [7.387, 3.653, 19.523], [8.522, 3.78, 23.721], [4.712, 3.791, 22.197], [8.526, 7.284, 23.728], [7.374, 2.031, 23.298], [3.355, 0.235, 14.683], [8.29, 0.267, 16.062], [7.776, 5.627, 17.831], [2.126, 2.038, 23.299], [3.9, 7.231, 18.215], [0.83, 3.789, 23.673], [8.848, 9.032, 21.91], [6.505, 1.365, 15.593], [5.098, 5.532, 17.902], [9.966, 7.284, 22.202], [9.962, 3.783, 22.198], [0.877, 9.027, 21.72], [7.377, 5.533, 23.3], [10.072, 0.25, 20.086], [6.452, 8.913, 19.594], [3.278, 7.291, 23.73], [0.641, 2.045, 19.582], [2.815, 7.223, 16.538], [0.735, 4.769, 13.616], [4.873, 3.792, 19.974], [6.125, 9.03, 21.716], [6.085, 7.284, 23.673], [3.724, 3.959, 18.175], [9.852, 1.968, 18.074], [6.08, 3.787, 23.671], [2.126, 5.539, 23.303], [2.671, 8.674, 18.956], [0.873, 2.032, 21.715], [10.204, 3.821, 20.126], [8.72, 0.257, 17.998], [6.124, 5.534, 21.715], [2.054, 0.568, 19.439], [0.874, 5.532, 21.717], [10.474, 9.355, 17.846], [10.095, 7.492, 15.781], [3.272, 0.29, 23.722], [8.846, 2.031, 21.907], [7.567, 7.202, 19.899], [0.835, 7.283, 23.678], [0.831, 0.288, 23.672], [4.911, 0.243, 20.065], [6.466, 5.507, 19.515], [2.821, 5.733, 19.059], [9.962, 0.283, 22.198], [7.099, 1.926, 17.571], [0.152, 5.527, 15.63], [7.468, 8.463, 15.403], [2.308, 9.047, 14.407], [3.156, 4.04, 16.135], [3.823, 6.97, 14.213], [7.854, 8.654, 12.651], [9.113, 7.18, 18.279], [7.383, 0.308, 19.557], [8.537, 3.671, 17.652], [8.651, 3.706, 12.224], [1.309, 8.71, 16.219], [9.635, 3.855, 15.934], [9.709, 2.258, 14.061], [2.597, 10.436, 16.664], [1.928, 3.44, 18.904], [6.112, 3.67, 12.77], [7.218, 2.954, 14.803]]}, "structure_after_r2SCAN": {"cell_angstrom": [10.5, 10.5, 29.0], "elements": "Si O O Si O O Si O O O O O O O O O O O Si Si O Si O O O O Si Si O O Si O O Si Si O Si O Si Si O O O O Si Si O O O O O O O Si Si O O O Si Si Si O O Si O O O Si O O O Si O Hf Hf O Hf O O O Hf O O Hf O O O O O O Hf Hf Hf O O O O Hf O Hf Hf O O Hf Hf O O Hf O Hf Hf O Hf O Hf O Hf O O O O O Hf O O Hf O O O Hf O O O O O O O O O O O Hf O Hf O In Ba O O Ba O In O In O In O Ba O O Ba O", "tags": "110110010111001001101111011001000100010100000111100100100011011010001010111222122112212221121211222211121221122221121111221122121121211221221112111111111111111111", "positions_angstrom": [[4.287, 9.78, 11.424], [3.67, 6.647, 9.77], [6.627, 9.704, 5.414], [9.454, 0.458, 10.416], [8.602, 6.362, 11.76], [6.718, 4.893, 7.607], [4.509, 2.993, 8.321], [5.882, 2.918, 9.185], [7.6, 8.615, 7.705], [6.808, 0.874, 13.406], [6.157, 6.597, 12.722], [8.307, 10.211, 9.515], [5.556, 5.339, 5.27], [1.045, 4.351, 5.931], [3.92, 9.807, 9.857], [8.348, 3.036, 8.271], [1.243, 9.675, 5.544], [7.404, 4.728, 10.186], [1.875, 4.466, 12.4], [0.204, 8.68, 6.321], [3.732, 8.24, 11.774], [7.218, 10.296, 12.31], [3.531, 0.275, 12.383], [3.185, 3.853, 13.256], [4.457, 6.346, 7.39], [0.235, 9.975, 10.364], [2.767, 7.207, 10.957], [7.862, 9.688, 6.49], [9.864, 2.401, 6.234], [1.581, 3.561, 11.031], [4.021, 10.445, 8.43], [7.293, 3.114, 5.822], [2.915, 6.08, 5.297], [0.421, 3.292, 9.861], [3.371, 5.82, 8.452], [4.822, 3.277, 6.741], [7.117, 3.914, 8.851], [1.45, 7.763, 10.228], [1.555, 5.878, 6.186], [7.267, 7.312, 11.811], [3.652, 4.265, 8.87], [3.831, 10.454, 5.31], [1.917, 5.953, 7.768], [3.85, 1.557, 8.52], [6.113, 4.17, 6.269], [2.929, 2.864, 14.61], [6.944, 7.861, 10.276], [9.972, 4.591, 10.136], [5.892, 10.076, 11.396], [1.891, 1.73, 6.163], [5.171, 9.845, 7.448], [4.288, 1.97, 14.773], [8.015, 0.734, 6.979], [0.844, 2.901, 6.667], [8.724, 4.836, 11.184], [9.223, 9.119, 5.812], [2.683, 10.059, 7.595], [0.941, 3.118, 8.281], [0.281, 8.592, 9.513], [7.988, 8.605, 9.271], [2.395, 0.167, 6.108], [2.429, 5.989, 11.985], [8.634, 0.506, 11.813], [8.362, 2.306, 6.8], [1.813, 1.743, 14.28], [4.749, 7.971, 5.391], [0.517, 7.113, 5.929], [4.431, 6.442, 5.776], [9.37, 7.813, 9.611], [0.293, 8.938, 7.928], [10.073, 1.925, 10.163], [5.069, 9.499, 5.849], [3.815, 1.635, 17.896], [5.534, 1.584, 19.196], [0.265, 8.891, 19.323], [2.968, 8.673, 21.608], [4.085, 6.924, 21.897], [5.45, -0.079, 23.369], [4.833, 9.806, 14.902], [2.966, 5.178, 21.609], [4.083, -0.077, 21.894], [-0.613, 6.974, 19.788], [4.419, 8.589, 17.703], [6.748, 8.667, 22.998], [2.968, 1.675, 21.607], [7.209, 8.456, 17.726], [8.218, 5.17, 21.609], [5.494, 1.667, 21.411], [7.893, -0.083, 23.42], [4.351, 6.907, 19.735], [3.026, -0.308, 18.104], [1.5, 8.671, 23.002], [0.349, 4.978, 19.299], [2.644, 3.425, 23.421], [-0.375, 5.655, 17.631], [6.727, 3.238, 18.918], [7.892, 3.416, 23.418], [4.082, 3.426, 21.895], [7.897, 6.919, 23.426], [6.745, 1.666, 22.995], [3.029, 0.005, 14.358], [7.843, -0.214, 15.718], [7.184, 5.358, 17.491], [1.497, 1.673, 22.997], [3.255, 6.855, 17.96], [0.201, 3.424, 23.371], [8.219, 8.667, 21.608], [6.134, 0.908, 15.374], [4.479, 5.183, 17.609], [9.337, 6.919, 21.9], [9.333, 3.418, 21.895], [0.248, 8.662, 21.418], [6.748, 5.168, 22.998], [9.412, -0.098, 19.737], [5.781, 8.558, 19.306], [2.649, 6.926, 23.428], [-0.065, 1.718, 19.231], [2.124, 6.717, 16.203], [0.722, 4.585, 13.485], [4.304, 3.456, 19.707], [5.496, 8.665, 21.414], [5.456, 6.919, 23.371], [3.113, 3.585, 17.967], [9.153, 1.632, 17.704], [5.451, 3.422, 23.369], [1.497, 5.174, 23.001], [1.992, 8.314, 18.583], [0.244, 1.667, 21.413], [9.544, 3.479, 19.807], [8.063, -0.134, 17.773], [5.495, 5.169, 21.413], [1.367, 0.217, 19.105], [0.245, 5.167, 21.415], [9.846, 8.931, 17.521], [9.932, 7.189, 15.136], [2.643, -0.075, 23.419], [8.217, 1.666, 21.605], [6.881, 6.816, 19.665], [0.206, 6.918, 23.376], [0.202, -0.077, 23.37], [4.279, -0.18, 19.763], [5.838, 5.1, 19.182], [2.229, 5.354, 18.843], [9.333, -0.082, 21.896], [6.396, 1.076, 17.381], [0.351, 5.337, 15.556], [7.562, 7.772, 15.132], [2.052, 8.821, 14.055], [2.622, 3.748, 15.938], [3.845, 7.042, 14.198], [7.672, 8.74, 12.631], [8.468, 6.828, 18.206], [6.791, -0.125, 19.454], [7.946, 3.419, 17.029], [8.536, 3.73, 12.299], [0.864, 8.485, 15.824], [9.508, 3.807, 15.742], [9.637, 2.109, 14.042], [2.146, 10.155, 16.302], [1.262, 3.096, 18.582], [6.082, 3.478, 12.949], [6.949, 2.798, 15.251]]}, "run_times": ["melt and quench of 2 cells with the learned potential PET-MAD, 64 runs (162 atoms): 2,210 to 11,181 s each on 4 vCPUs (AMD EPYC, Intel Xeon).", "r²SCAN relaxation, 127 runs (162 atoms): 112 to 1,257 s each on 16 vCPUs (AMD EPYC, Intel Xeon).", "HSE06 single point, 4 runs (162 atoms): 539 to 985 s each on 16 vCPUs (AMD EPYC, Intel Xeon)."]}